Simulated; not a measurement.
{"property": "adsorption energy", "adsorbate": "ClF3", "adsorbate_name": "chlorine trifluoride", "adsorbate_formula": "ClF3", "surface": "a free monolayer of h-BN", "series": ["Adsorption of fluorinating gases on a free monolayer of h-BN, changing the gas", "Adsorption of the compounds MF3 on a free monolayer of h-BN, changing the central atom M", "Adsorption of ClF3 on layered materials, changing the material"], "definition": "The energy of the slab with one adsorbate, less those of the relaxed clean slab and the free adsorbate, so that a negative one means binding. It has no zero-point, thermal or spin–orbit term.", "method": "Plane-wave PAW DFT, with a dipole correction and Gaussian smearing of 0.01 eV, extrapolated to none. r²SCAN+rVV10 relaxed the slabs at a cutoff of 570 eV with the Γ point. rev-vdW-DF2, RPBE-D3, HSE06-D3 and ωB97M-V are self-consistent single points on those structures, at 510 eV (570 for ωB97M-V). D3 is the dftd3 library's, with zero damping for RPBE and Becke–Johnson damping for HSE06. The free adsorbate is in a box, at Γ. The DFT code's cutoffs are the middle of a smooth edge, and its single points have its search for lower electronic states. The slab's runs have no spin, and that with the adsorbate was tested for a magnetic state.", "slab": "The sheet has the bulk crystal's lattice, and one atom is held so that it can't drift. Its cell has 25 B and 25 N, and one adsorbate on one side, which is 0.74 per nm².", "search": "The learned potential PET-MAD with D3 and another learned potential proposed poses from 208 starts and 48 further moves. DFT took a few steps in 10 trials, and went on to relax 4. The search was for the whole molecule, and didn't look for its reactions, whose products may lie much lower. Starts were put in contact, so a barrier may lie between the gas and a structure here.", "known_errors": "Against 9 measured energies of hydrocarbons, N₂ and CO on graphite or graphene, r²SCAN+rVV10 passed our check. It missed them by 0.01 eV on average (3% of their mean), and changes between like cases by 0.02 eV (7%). The other methods' errors in the energies were 6% in rev-vdW-DF2 and 6% in RPBE-D3. None of those adsorbates had Cl or F, so this case counts as unchecked. In 76 adsorptions of molecules on silicon and, less often, its oxide and nitride, mostly weak ones, the mean differences from our values corrected to CCSD(T) were 8% (0.05 eV) for r²SCAN+rVV10, 10% for rev-vdW-DF2, 12% for ωB97M-V, 15% for RPBE-D3 and 17% for HSE06-D3. In 70 random cases, two searches that were at least as thorough as this one differed by over 0.05 eV in five (by up to 1.2 eV, or about 50%), and in a sixth only one of them found a minimum with the molecule whole. So a lower structure is missed in a few per cent or more. In 25 cases, 1.3 to 2 times the area moved the energy by 0.02 eV on average (1%), and 0.19 at most. In 27 cases on nine crystalline faces, a slab half as thick again moved it by 0.01 eV on average (1%) and 0.08 at most, but on rutile TiO₂(110) the thickness moved it by up to 0.3 eV (12%).", "adsorption_energy_eV": {"r²SCAN+rVV10": -0.41, "rev-vdW-DF2": -0.41, "RPBE-D3": -0.34, "HSE06-D3": -0.23, "ωB97M-V": -0.24}, "agreement": "The 5 functionals agree on the sign. They span 0.18 eV, or 44% of r²SCAN+rVV10's value.", "in_r²SCAN+rVV10": {"geometry": {"about": "A bond here is a distance within 0.4 Å of the sum of two covalent radii, or 0.3 Å with H.", "binding": "No atom of it is within bonding distance of the surface, and it has no ordinary hydrogen bond.", "pair_that_comes_nearest_to_a_bond_ang": {"adsorbate Cl to surface N": 2.69}, "height_of_its_lowest_Cl_over_the_outermost_B_and_N_ang": 2.8, "its_most_changed_bonds_free_and_adsorbed_ang": {"Cl–F": [[1.614, 1.644], [1.713, 1.74], [1.713, 1.739]]}, "largest_move_in_the_slab_but_for_H_ang": {"N": 0.07}, "shortest_distance_to_its_periodic_images_ang": 9.47}, "parts_of_the_energy_eV": {"straining_the_slab": 0.04, "straining_the_adsorbate": 0.03, "joining_the_two_in_those_shapes": -0.48}, "rVV10's_term_within_the_whole_eV": -0.17, "bader_charges_e": {"net_on_the_adsorbate's_atoms": -0.14}, "dipole_of_the_free_adsorbate_debye": 0.57, "shift_of_the_vacuum_level_on_adsorption_eV": 0.48, "vibrations": {"about": "Harmonic and unscaled. The slab is fixed. Modes against the surface are rough, and those under 100 cm⁻¹ aren't listed.", "free_per_cm": [741, 699, 522, 418, 326, 309], "adsorbed_per_cm": [652, 644, 499, 372, 346, 301, 109], "change_of_zero_point_energy_on_adsorption_eV": 0.01}, "other_relaxed_structures": [{"binding": "It is split into ClF (with no bond to the surface) and 2 × F (bonded to the surface's B). Within the adsorbate 2 Cl–F bonds opened.", "moment_muB": 2.0, "energy_from_the_same_zero_eV": -0.4}], "structure": {"about": "In Å, from the slab's nearest atom, with z along the outward normal.", "cell_ang": [[12.503, 0.0, 0.0], [-6.251, 10.828, 0.0], [0.0, 0.0, 21.0]], "adsorbate": ["Cl -0.05 -0.03 2.69", "F 1.53 0.71 2.76", "F -0.06 -0.04 4.34", "F -1.62 -0.78 2.73"], "nearest_atoms_of_the_slab": ["N 0.00 0.00 0.00", "B 1.26 0.73 -0.08", "B -2.50 -1.44 -0.11", "N -2.50 0.00 -0.13", "B 0.00 -1.46 -0.07", "N 2.50 0.00 -0.12", "B -1.26 0.73 -0.08", "N -1.25 -2.17 -0.11", "N 1.25 2.17 -0.11", "B 3.75 0.72 -0.12", "B 2.50 -1.44 -0.10", "N 1.25 -2.17 -0.08", "B 2.50 2.89 -0.11", "N -1.25 2.17 -0.10", "N -3.75 -2.16 -0.12", "B -3.75 0.72 -0.13"]}}, "orbital_levels_from_the_vacuum_eV": {"about": "A thin slab's edges differ from a thick crystal's, and may be those of either face. An empty level within 1.2 eV of the vacuum is left out.", "r²SCAN+rVV10": {"clean_slab_over_the_whole_zone": {"highest_filled": -6.03}, "free_adsorbate": {"highest_filled": -8.42, "lowest_empty": -4.98}, "clean_slab_on_the_mesh": {"highest_filled": -6.44}, "with_the_adsorbate_on_the_mesh": {"highest_filled": -6.89, "lowest_empty": -4.65, "shares_of_those_on_the_adsorbate": [0.0, 0.9]}}, "HSE06": {"clean_slab_over_the_whole_zone": {"highest_filled": -6.57}, "free_adsorbate": {"highest_filled": -9.54, "lowest_empty": -4.42}, "clean_slab_on_the_mesh": {"highest_filled": -7.0}, "with_the_adsorbate_on_the_mesh": {"highest_filled": -7.41, "lowest_empty": -4.18, "shares_of_those_on_the_adsorbate": [0.0, 0.91]}}}, "runs_below": "They are those on the slab with its adsorbate, and any that ran out of memory. The references' had like inputs, and are left out with their warnings. The first steps were stopped after six on purpose, which the DFT code can call a failure.", "run_times": ["relaxations with a learned potential, and not DFT (54 atoms): 22 s on one shared H100.", "search for poses with the learned potential PET-MAD-S 1.6.0 and D3 (54 atoms): 502 s on 16 vCPUs (Intel Xeon).", "r²SCAN+rVV10 first steps from several poses in the DFT code, 3 runs (54 atoms): 89 to 150 s each on 8 vCPUs (AMD EPYC, Intel Xeon).", "r²SCAN+rVV10 relaxation, 5 runs (54 atoms): 95 to 590 s each on 8 vCPUs (Intel Xeon).", "r²SCAN+rVV10 forces at displaced structures, for vibrations, in the DFT code (54 atoms): 398 s on 8 vCPUs (Intel Xeon).", "r²SCAN+rVV10 single point, 3 runs (54 atoms): 82 to 384 s each on 8 vCPUs (AMD EPYC).", "rev-vdW-DF2 and RPBE single points (54 atoms): 19 s on 8 vCPUs (Intel Xeon).", "HSE06 single point (54 atoms): 133 s on 8 vCPUs (AMD EPYC).", "ωB97M-V single point (54 atoms): 673 s on 8 vCPUs (Intel Xeon)."]}